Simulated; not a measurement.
{"formula": "BaMgTe2", "space_group": "Pnma", "property": "point defect", "of": {"defect": "interstitial Mg"}, "method": {"name": "HSE06 supercell at one k-point, with the atoms held where r²SCAN+rVV10 left them after a search in PBEsol, and corrected for its size", "program": "VASP 6.6.1, with our DFT code for the band gap and the permittivities, and pydefect 0.10.1 for the correction"}, "notes": ["Charges from +2 to 0 were calculated, in a supercell of 64 atoms whose images lie 12.2 Å apart. There, at one mean-value k-point, away from Γ, VASP relaxed eight defect structures with PBEsol, and then, with r²SCAN+rVV10, the best at each charge that the defect held. A relaxation stops, often at its first step in the second functional, once it is predicted to gain under 4 meV more in the first or 8 meV in the second, and that gain is counted. One that runs out of steps may have up to 50 meV left. The size correction (after Kumagai and Oba) uses a static permittivity of 11 to 25 by axis.", "Only its likeliest places were calculated, so a lower one may have been missed. Only the nearest neighbours are listed, so longer bonds may be left out.", "The remaining notes are on the crystal's structure and ground state.", "The gap in r²SCAN+rVV10 is typically 20 to 30% too narrow, by our tests.", "With spin–orbit coupling a gap in r²SCAN+rVV10 is usually too narrow, so it needn't be nearer the real one than the gap without."], "caution": "Some of these results are doubtful; see the notes after them.", "values": {"host_band_gap_eV": 1.95, "stable_charges": [2, 1, 0], "further_charges_may_be_stable": true, "transition_levels": [{"charges": "+2/+1", "above_valence_band_eV": 1.84, "below_conduction_band_eV": 0.11}, {"charges": "+1/0", "above_valence_band_eV": null, "below_conduction_band_eV": null}]}, "structure": {"cell": {"a": 8.009, "b": 4.632, "c": 14.987}, "sites": [["Ba", "4c", 0.1248, 0.25, 0.1408], ["Mg", "4c", 0.4112, 0.25, 0.8927], ["Te", "4c", 0.1259, 0.25, 0.7535], ["Te", "4c", 0.2201, 0.25, 0.4765]], "relaxed_in": "r²SCAN+rVV10", "starting_structure": "a calculated one from the Alexandria database"}, "ground_state": {"method": "r²SCAN+rVV10", "program": "our DFT code", "energy_above_hull_meV_per_atom": 37, "magnetic_order": "none"}, "notes_on_the_results": {"notes": ["VASP then ran HSE06 on four of the defect's structures and on the perfect cell, with the atoms held. Those are the states that were stable in r²SCAN or might become so, and the hybrid hasn't tested any other charge. The valence-band top is the perfect cell's highest level, moved by r²SCAN's step from its k-point to the true top, and the gap of 1.9 eV is HSE06's by our DFT code. These values leave out spin–orbit coupling, which narrows the ground state's gap by 0.12 eV.", "As the Fermi level rises through the gap, the defect's charge goes from +2 to +1, then 0. (+2/+1) lies 1.84 eV above the valence-band top and 0.11 eV below the conduction-band bottom. (+1/0) isn't settled: at a charge of 0, a further electron may well be held like the one before it, but this method can't show by how much. It isn't known whether the defect can turn negative.", "Counting from the valence-band top, the study from r²SCAN+rVV10's energies, in the same gap, has (+2/+1) at 1.76 eV; (+1/0) not settled. That study's energy at a charge of +1 isn't plain r²SCAN's, whose self-interaction tends to spread a carrier. The trapped electron's energy is taken from its orbital, as calculated in the same structure without that carrier. Not all of that study's levels are settled.", "At a charge of +2, it has 5 Te at 2.72 to 2.97 Å, 1 Ba at 3.15 Å and 2 Mg at 3.15 Å. At a charge of +1, with one unpaired electron and 64% of the atoms' spin on one Ba and one Mg, it has 5 Te at 2.74 to 3.02 Å, 1 Ba at 3.05 Å and 2 Mg at 3.16 Å.", "These further numbers aren't settled. By HSE06's own states, at +2, +1 and 0, (+1/0) lies 0.04 eV inside the conduction band."], "on_the_method": {"known_error": "This sort of defect wasn't checked systematically, but donors' levels deeper than 0.1 eV were 0.3 eV from measured ones on average, and anion vacancies' 0.5 eV."}}, "run_times": {"this_property": ["Our DFT code, r²SCAN single point, 2 runs (16 atoms): 25 s (24 k-points) and 34 s (72 k-points) on 4 vCPUs (Intel Xeon).", "Our DFT code, r²SCAN single point with band energies (16 atoms, 24 k-points, bands at 86 k-points): 40 s on 4 vCPUs (Intel Xeon 6975P-C).", "Our DFT code, r²SCAN single point with band energies (16 atoms, 24 k-points, bands at 7 k-points): 5 s on 16 vCPUs (AMD EPYC).", "Our DFT code, HSE06 single point (16 atoms, 30 k-points): 90 s on 32 vCPUs (AMD EPYC).", "Our DFT code, r²SCAN single point with band energies (16 atoms, 32 k-points, bands at 4 k-points): 21 s on 4 vCPUs (AMD EPYC).", "Our DFT code, r²SCAN DFPT Γ-point phonons, permittivity and Born charges with their ground state (16 atoms, 30 k-points, further k-points of its own for the field's response): 86 s on 16 vCPUs (AMD EPYC).", "pydefect, finite-size charge corrections, 15 runs: 2 to 3 s each on 4 vCPUs (Intel Xeon), summing to 33 s.", "Its runs, timed or not, include those on the perfect crystal, and the semilocal search for the defect's structures."]}}